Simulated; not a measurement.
{"material": "amorphous Al₆₉B₁₆Si₁₅ oxide", "family": "silicate glasses and oxynitrides", "design": {"base": "Al", "second": "B", "second_percent": 16, "third": "Si", "third_percent": 15, "fourth": null, "fourth_percent": 0, "nitrogen": 0}, "nominal_atomic_percent": {"Al": 26.8, "B": 6.21, "O": 61.17, "Si": 5.83}, "method": "The learned potential PET-MAD-S 1.6 cooled 6 melts of about 99 atoms (starting temperature 3000 to 3600 K) at 82 to 100 K/ps, with its pressure corrected to DFT's, to 45% of their starting temperature, and then to 300 K in a few ps. r²SCAN+rVV10 then relaxed each glass's atoms and volume at 0 K. Springs kept the hot anions from pairing. So fast a quench leaves more disorder than a real glass has, and the composition may really crystallise or unmix. VASP then calculated the cells in r²SCAN+rVV10 at one k-point, without spin. A cell counts as relaxed if no force is over 0.15 eV/Å. A learned potential proposes how the ions follow a strain or a field, and directions in which it slides are pinned. That can leave one cell's modulus a fifth too high. The moduli are Voigt's averages, an upper bound. Neighbours are counted within 1.32 times the cation's usual distance to its three nearest anions, and their means are over the cations. The mean bond length averages each kind of bond's median. The formation energy is from the elements' crystals and molecules, whose runs had their own cutoff and k-meshes, with no correction. The electrons' responses are plain r²SCAN's. The spectrum is of independent electrons on a finer mesh, with the empty bands raised by HSE06's shift. Tauc's line is fitted where α is 30,000 to 200,000 per cm, and no gap is given where it ends well below the cells' lowest transitions. The index is at 633 nm, from ε∞ in a finite field, with that spectrum's dispersion.", "check_against_measurements": {"summary": "Against measurements on dense films and bulk glasses of oxides and oxynitrides, this method's mean error, and its root-mean-square error in a change, were: density 1% low and 5% (45 cases); Young's modulus 18% low and 21% (29 cases); index 1% high and 3% (34 cases); dielectric constant κ 3% low and 37% (76 cases); Tauc gap 13% low and 23% (31 cases, and 1 with no value). Over amorphous materials of all sorts, they were 1% high and 2% for 50 bond lengths, and 1% high and 13% for 53 coordination numbers. No formation energy or thermal conductivity was compared.", "properties": {"density": {"bar": "met", "least_change_taken_as_resolved": "12%"}, "Young's modulus": {"bar": "missed, with an error in a change of 21% (23% among films), against a bar of 11% and 64% for predicting no change", "least_change_taken_as_resolved": "26%"}, "refractive index": {"bar": "missed, with an error in a change of 4.1% among films, against a bar of 3.5% and 19% for predicting no change", "least_change_taken_as_resolved": "7%"}, "dielectric constant κ": {"bar": "missed, with an error in a change of 37% (45% among films), against a bar of 15% and 90% for predicting no change", "least_change_taken_as_resolved": "45%"}, "Tauc gap": {"bar": "missed, with an error in a change of 23%, against a bar of 9% and 39% for predicting no change", "least_change_taken_as_resolved": "26%"}, "mean bond length": {"bar": "missed, with an error in a change of 2.7% among films, against a bar of 2% and 22% for predicting no change", "least_change_taken_as_resolved": "4%"}, "mean coordination number": {"bar": "missed, with an error in a change of 13% (15% among films), against a bar of 10% and 69% for predicting no change", "least_change_taken_as_resolved": "17%"}}}, "density_g_per_cm3": {"mean": 2.869, "standard_error": 0.054, "cells": 6}, "youngs_modulus_gpa": {"mean": 126.002, "standard_error": 3.912, "cells": 6}, "refractive_index": {"mean": 1.609, "standard_error": 0.012, "cells": 4}, "static_dielectric_constant": {"mean": 6.751, "standard_error": 0.29, "cells": 4}, "tauc_gap_ev": {"mean": 6.185, "standard_error": 0.041, "cells": 4}, "mean_coordination": {"mean": 4.273, "standard_error": 0.031, "cells": 6}, "mean_bond_length_angstrom": {"mean": 1.737, "standard_error": 0.003, "cells": 6}, "formation_energy_ev_per_atom": {"mean": -3.053, "standard_error": 0.002, "cells": 6}, "reuss_lower_bound_on_youngs_modulus_gpa": 115.158, "neighbours": {"Al": {"O": {"number": 4.61, "median_distance_angstrom": 1.814}}, "B": {"O": {"number": 3.081, "median_distance_angstrom": 1.385}}, "O": {"Al": {"number": 2.014, "median_distance_angstrom": 1.814}, "B": {"number": 0.313, "median_distance_angstrom": 1.385}, "Si": {"number": 0.385, "median_distance_angstrom": 1.621}}, "Si": {"O": {"number": 4.0, "median_distance_angstrom": 1.621}}}, "spectrum": {"note": "Near and below the gap it includes the defect states that so fast a quench leaves.", "photon_energy_ev": [5.2, 5.7, 6.2, 6.7, 7.2, 7.7, 8.2, 8.7, 9.2], "epsilon_2": [0.0, 0.004, 0.023, 0.074, 0.175, 0.334, 0.506, 0.74, 0.976]}, "notes_on_the_results": {"remarks": ["HSE06's highest filled and lowest empty levels at Γ, which may be a defect's, lie 6.00, 5.87, 5.44, 5.42 eV apart in the cells. It puts the six levels on each side of the gap 1.15 eV further apart, on average, than r²SCAN does.", "Tauc's line is fitted to the cells' mean r²SCAN spectrum of independent electrons, raised by that much, where α is 30,000 to 200,000 cm⁻¹. α first reaches 10,000 cm⁻¹ at 6.55 eV and 100,000 cm⁻¹ at 8.10 eV.", "The cells' own indices are 1.625, 1.619, 1.573, 1.618, and those cells' mean density is 2.822 g/cm³."]}, "run_times": ["melt and quench on the learned potential PET-MAD-S 1.6 (with VASP's single points, to correct its pressure), 6 runs (98 to 103 atoms): 3,797 to 9,754 s each on 4 vCPUs (AMD EPYC).", "r²SCAN+rVV10 relaxation in VASP, 6 runs (98 to 103 atoms): 227 to 373 s each on 16 vCPUs (AMD EPYC, Intel Xeon).", "r²SCAN response to a field in VASP, 4 runs (98 to 103 atoms): 552 to 827 s each on 16 vCPUs (AMD EPYC, Intel Xeon).", "r²SCAN+rVV10 force constants in VASP, 4 runs (98 to 103 atoms): 405 to 591 s each on 16 vCPUs (AMD EPYC).", "r²SCAN+rVV10 elastic constants in VASP, 6 runs (98 to 103 atoms): 530 to 766 s each on 16 vCPUs (AMD EPYC, Intel Xeon).", "HSE06 levels in VASP, 4 runs (98 to 103 atoms): 74 to 150 s each on 16 vCPUs (AMD EPYC, Intel Xeon).", "r²SCAN optical spectrum in VASP, 4 runs (98 to 103 atoms): 278 to 760 s each on 16 vCPUs (AMD EPYC, Intel Xeon)."]}